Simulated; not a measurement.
{"material": "amorphous SiO₂/largely crystalline HfO₂ with an oxide layer of 75% Ta and 25% Y", "family": "dipole layers between amorphous silica and largely crystalline hafnia", "design": {"dopant": "Ta", "codopant": "Y", "share": 25}, "added_cations_1e14_per_cm2": {"Ta": 5.44, "Y": 1.81}, "method": "Learned potentials made this structure. NEP89 quenched the two films, and PET-MAD relaxed them, and then, with every mass set to 25 u, melted the middle of the stack at 5000 K, held it at 3200 K for 4.5 ps, cooled it to 1400 K in 9 ps and then to 100 K, and relaxed it. r²SCAN at 500 eV (PAW, Γ point, dipole correction) then relaxed it for up to 12 steps, towards 0.12 eV/Å. Atoms tagged 0 stayed where the potentials put them, and those tagged 2 moved as one body. The undoped stacks' and crystalline oxides' values were calculated beforehand in the DFT code, with the same PAW files. A threshold shift is the vacuum step of a blank, which is the same stack with a layer of HfO₂, less this stack's.", "check_against_measurements": "This method missed its check: for six elements, differences between mean shifts were 0.32 V off, where 0.25 was allowed and predicting no change gives 0.44. That supports a large change's direction, and not its size. The other quantities are unchecked. Measured with Y alone, in other stacks: −0.14 V for 0.1 nm of its oxide, and −0.22 V for 0.7 nm (Zheng et al., IEEE Transactions on Electron Devices, 2022).", "limits": "There is no silicon channel, gate metal or fixed charge, and the layer was put at the interface by hand. The potentials have no explicit long-range electrostatics. PET-MAD's energies favour large dipoles more than r²SCAN's do, so it probably exaggerates differences between layers. The slab's free faces can set its gap. The melt's height is fixed by an assumed volume for each oxide, which the added thickness mostly repeats.", "note": "This is one small glass. Its step scatters from glass to glass by 0.6 to 1.2 V, depending on the layer, so only the mean of many is a prediction. A state's shares are as the DFT code divides it among the atoms, and another division would give other shares.", "zero_of_the_shifts": "The blank only adds HfO₂ to HfO₂, which should shift nothing, yet its vacuum step lies 0.26 ± 0.05 V from that of the stack with no layer, for an unknown cause. So the zero of these shifts is unsure by about that much, and those from the blank were mostly more negative than the measured ones. This layer's mean shift is negative from the blank and positive from the stack with no layer, so the calculation doesn't show which way it moves a threshold.", "threshold_shift_of_all_cells_V": {"mean": -0.207, "standard_error": 0.069, "cells": 126, "mean_from_the_stack_with_no_layer": 0.056}, "r2SCAN": {"vacuum_step_hafnia_less_silica_eV": -0.505, "slab_gap_eV": 3.936, "highest_filled_state_shares": {"O": 0.95, "Si": 0.0, "Hf": 0.05, "Ta": 0.0, "Y": 0.0}, "lowest_empty_state_shares": {"O": 0.35, "Si": 0.0, "Hf": 0.02, "Ta": 0.61, "Y": 0.02}, "threshold_shift_V": -0.724, "largest_force_left_eV_per_angstrom": 0.105, "dopants": {"Ta": {"effective_coordination_number": 4.45, "oxygen_bond_angstrom": 1.897, "share_of_its_oxygens_on_Si": 0.05, "share_of_its_oxygens_on_Hf": 0.43}, "Y": {"effective_coordination_number": 4.84, "oxygen_bond_angstrom": 2.232, "share_of_its_oxygens_on_Si": 0.3, "share_of_its_oxygens_on_Hf": 0.2}}, "Si_O_Si_bridges": 48, "oxygens_on_one_Si": 1, "O_O_bonds": 0}, "structure_from_the_learned_potentials": {"cell_angstrom": [10.5, 10.5, 30.0], "elements": "O Si O O Si Si O O O O O Si O Si O Si O O Si O O O O Si Si O Si O Si O Si O O O Si Si O O Si O O O Si O Si O Si Si Si O O O Si Si O O O Si O O O O O O O Si O O O O O O O O O Hf Hf O O O O O O O O Hf O O O O O O O Hf O O O O O O Hf Hf O O O O Hf O Hf Hf O O O Hf Hf O O O O Hf O O O Hf O Hf O O O Hf Hf Hf O Hf O Hf O Hf Hf Hf Hf O O Hf Ta O O Ta O O O Ta Ta O O O Y O Ta O O Y O Ta O O O O O O", "tags": "10000011001001100010110110111100101010111001000100110000111000100000101021221112222212211222121221111221111112211112122111212222222222111122111111111111111111111111111111", "positions_angstrom": [[8.414, 9.427, 9.807], [5.124, 1.172, 6.403], [5.323, 3.706, 8.741], [8.865, 1.651, 6.106], [7.66, 2.62, 6.625], [10.136, 1.412, 7.076], [7.875, 1.264, 12.506], [3.845, 0.518, 10.535], [8.237, 4.099, 6.373], [4.528, 6.225, 8.747], [0.138, 8.471, 12.395], [8.641, 9.618, 8.233], [7.549, 8.554, 5.382], [3.673, 1.176, 12.005], [3.415, 2.765, 11.974], [0.167, 6.698, 8.767], [8.772, 8.165, 7.531], [3.753, 8.69, 9.208], [2.87, 10.004, 9.668], [9.89, 0.076, 7.955], [9.897, 4.164, 10.351], [5.2, 1.114, 12.733], [0.75, 8.021, 7.971], [9.749, 7.319, 11.75], [1.198, 9.775, 12.454], [2.434, 0.303, 8.267], [7.322, 8.638, 10.715], [8.169, 7.713, 11.717], [2.388, 3.603, 11.058], [3.282, 4.517, 10.126], [5.025, 7.752, 8.792], [9.002, 6.321, 5.563], [6.29, 1.789, 10.451], [10.246, 2.674, 8.105], [9.437, 1.563, 12.129], [6.013, 2.256, 8.938], [0.005, 0.508, 12.778], [3.163, 4.462, 7.344], [10.404, 2.75, 9.706], [1.411, 4.463, 12.013], [6.485, 9.77, 11.502], [3.552, 1.296, 6.023], [1.809, 5.321, 7.042], [3.567, 1.341, 15.183], [9.44, 5.14, 6.591], [1.423, 5.681, 8.595], [2.34, 0.419, 6.657], [10.288, 4.423, 11.927], [8.935, 7.883, 5.923], [7.305, 10.165, 7.509], [1.722, 9.625, 10.806], [9.73, 3.078, 12.683], [4.047, 4.688, 8.736], [1.264, 8.144, 6.422], [5.156, 1.198, 8.041], [0.493, 4.634, 6.321], [6.248, 7.821, 9.85], [6.511, 0.847, 11.739], [9.595, 1.579, 10.507], [9.471, 5.82, 8.069], [0.996, 1.225, 6.252], [10.416, 8.448, 5.518], [9.762, 5.84, 12.488], [2.024, 6.709, 6.175], [6.22, 2.295, 5.913], [6.49, 9.203, 6.46], [7.465, 2.416, 8.229], [5.609, 8.139, 7.316], [10.29, 7.078, 10.251], [2.268, 9.375, 6.135], [1.474, 2.602, 10.147], [5.518, 10.246, 5.726], [4.364, 5.069, 24.568], [2.924, 1.48, 20.632], [6.848, 10.318, 22.801], [8.323, 3.318, 24.188], [9.383, 6.826, 20.441], [5.456, 8.556, 20.984], [6.929, 6.789, 14.994], [1.598, 3.315, 22.802], [4.366, 8.567, 24.565], [6.845, 3.319, 22.805], [9.57, 3.326, 22.6], [4.366, 1.568, 24.565], [1.51, 5.032, 17.203], [5.733, 5.069, 23.095], [4.323, 10.32, 22.608], [5.412, 3.368, 19.034], [5.298, 1.457, 17.17], [1.598, 6.814, 22.804], [1.924, 1.563, 24.615], [9.618, 1.57, 24.554], [0.195, 1.575, 20.93], [0.485, 5.065, 23.087], [2.925, 8.626, 20.664], [7.178, 8.569, 24.616], [1.923, 5.062, 24.617], [1.942, 1.369, 17.097], [8.241, 8.656, 20.329], [5.468, 1.592, 20.912], [1.474, 1.659, 19.162], [0.488, 8.564, 23.085], [4.32, 6.82, 22.61], [2.943, 5.067, 20.807], [0.18, 3.28, 19.004], [8.056, 6.71, 18.568], [6.645, 1.668, 19.153], [0.817, 3.498, 14.882], [6.617, 8.5, 19.164], [0.488, 1.564, 23.084], [7.179, 1.567, 24.615], [9.272, 5.594, 16.141], [8.161, 1.481, 20.582], [9.45, 10.372, 20.445], [4.037, 3.31, 20.514], [1.924, 8.566, 24.616], [0.215, 8.551, 20.929], [6.847, 6.818, 22.806], [1.601, 10.315, 22.799], [1.535, 5.064, 19.279], [8.152, 0.307, 18.27], [5.469, 5.058, 20.953], [9.616, 5.07, 24.561], [9.282, 3.309, 20.431], [9.618, 8.566, 24.556], [8.324, 6.816, 24.189], [4.318, 3.323, 22.61], [9.571, 6.819, 22.6], [7.176, 5.068, 24.618], [3.069, 3.314, 24.194], [8.324, 10.316, 24.186], [5.735, 1.567, 23.094], [9.574, 10.318, 22.6], [3.07, 10.314, 24.192], [2.724, 6.78, 18.977], [6.664, 5.01, 19.243], [3.015, 10.255, 18.692], [4.051, 6.819, 20.526], [3.07, 6.814, 24.194], [5.736, 8.568, 23.093], [4.14, 10.293, 20.518], [8.184, 5.143, 20.622], [0.196, 5.082, 20.919], [1.512, 8.486, 19.156], [8.055, 7.04, 16.619], [5.501, 6.832, 19.104], [9.198, 8.42, 16.1], [5.484, 5.74, 15.528], [5.644, 10.266, 19.111], [9.942, 0.636, 15.877], [0.369, 10.307, 19.022], [0.565, 5.129, 15.693], [2.398, 8.104, 15.456], [7.88, 3.335, 18.88], [7.207, 0.51, 15.371], [2.43, 0.525, 12.769], [5.61, 1.946, 14.976], [6.338, 5.381, 17.116], [3.682, 0.493, 16.965], [3.826, 9.351, 16.064], [3.901, 6.748, 15.478], [1.276, 1.398, 14.923], [1.515, 8.409, 16.996], [8.461, 10.249, 16.466], [6.942, 8.597, 17.142], [1.358, 6.563, 14.791], [5.418, 4.117, 14.678], [0.223, 6.84, 18.995], [1.71, 9.251, 14.078], [2.686, 3.345, 18.991]]}, "structure_after_r2SCAN": {"cell_angstrom": [10.5, 10.5, 30.0], "elements": "O Si O O Si Si O O O O O Si O Si O Si O O Si O O O O Si Si O Si O Si O Si O O O Si Si O O Si O O O Si O Si O Si Si Si O O O Si Si O O O Si O O O O O O O Si O O O O O O O O O Hf Hf O O O O O O O O Hf O O O O O O O Hf O O O O O O Hf Hf O O O O Hf O Hf Hf O O O Hf Hf O O O O Hf O O O Hf O Hf O O O Hf Hf Hf O Hf O Hf O Hf Hf Hf Hf O O Hf Ta O O Ta O O O Ta Ta O O O Y O Ta O O Y O Ta O O O O O O", "tags": "10000011001001100010110110111100101010111001000100110000111000100000101021221112222212211222121221111221111112211112122111212222222222111122111111111111111111111111111111", "positions_angstrom": [[8.408, 9.423, 9.805], [5.124, 1.172, 6.403], [5.323, 3.706, 8.741], [8.865, 1.651, 6.106], [7.66, 2.62, 6.625], [10.136, 1.412, 7.076], [7.847, 1.266, 12.464], [3.834, 0.52, 10.516], [8.237, 4.099, 6.373], [4.528, 6.225, 8.747], [0.099, 8.482, 12.35], [8.641, 9.618, 8.233], [7.549, 8.554, 5.382], [3.652, 1.192, 11.98], [3.44, 2.787, 11.944], [0.167, 6.698, 8.767], [8.772, 8.165, 7.531], [3.753, 8.69, 9.208], [2.866, 10.001, 9.659], [9.89, 0.076, 7.955], [9.896, 4.167, 10.332], [5.172, 1.094, 12.697], [0.75, 8.021, 7.971], [9.728, 7.307, 11.746], [1.167, 9.784, 12.4], [2.434, 0.303, 8.267], [7.317, 8.629, 10.71], [8.145, 7.688, 11.707], [2.383, 3.606, 11.046], [3.267, 4.528, 10.112], [5.025, 7.752, 8.792], [9.002, 6.321, 5.563], [6.276, 1.782, 10.442], [10.246, 2.674, 8.105], [9.405, 1.557, 12.09], [6.013, 2.256, 8.938], [-0.043, 0.494, 12.72], [3.163, 4.462, 7.344], [10.402, 2.75, 9.704], [1.399, 4.462, 11.99], [6.467, 9.754, 11.489], [3.552, 1.296, 6.023], [1.809, 5.321, 7.042], [3.582, 1.372, 15.058], [9.44, 5.14, 6.591], [1.423, 5.681, 8.595], [2.34, 0.419, 6.657], [10.276, 4.416, 11.911], [8.935, 7.883, 5.923], [7.305, 10.165, 7.509], [1.708, 9.612, 10.768], [9.694, 3.071, 12.644], [4.047, 4.688, 8.736], [1.264, 8.144, 6.422], [5.156, 1.198, 8.041], [0.493, 4.634, 6.321], [6.25, 7.812, 9.84], [6.484, 0.83, 11.723], [9.571, 1.58, 10.47], [9.471, 5.82, 8.069], [0.996, 1.225, 6.252], [10.416, 8.448, 5.518], [9.75, 5.829, 12.482], [2.024, 6.709, 6.175], [6.22, 2.295, 5.913], [6.49, 9.203, 6.46], [7.465, 2.416, 8.229], [5.609, 8.139, 7.316], [10.269, 7.06, 10.244], [2.268, 9.375, 6.135], [1.471, 2.595, 10.141], [5.518, 10.246, 5.726], [4.317, 5.096, 24.382], [2.892, 1.498, 20.448], [6.801, 10.345, 22.615], [8.276, 3.345, 24.002], [9.351, 6.853, 20.256], [5.428, 8.58, 20.788], [6.96, 6.804, 14.778], [1.551, 3.342, 22.616], [4.319, 8.594, 24.379], [6.798, 3.346, 22.619], [9.523, 3.354, 22.414], [4.319, 1.595, 24.379], [1.538, 5.091, 17.031], [5.686, 5.096, 22.909], [4.276, 10.347, 22.422], [5.384, 3.404, 18.848], [5.307, 1.496, 17.022], [1.551, 6.842, 22.618], [1.877, 1.59, 24.429], [9.571, 1.597, 24.368], [0.159, 1.606, 20.74], [0.438, 5.092, 22.901], [2.89, 8.656, 20.502], [7.131, 8.596, 24.43], [1.876, 5.09, 24.431], [1.949, 1.385, 16.951], [8.21, 8.693, 20.128], [5.435, 1.615, 20.717], [1.442, 1.69, 18.999], [0.441, 8.591, 22.899], [4.272, 6.847, 22.424], [2.907, 5.093, 20.627], [0.146, 3.308, 18.813], [8.027, 6.741, 18.389], [6.617, 1.698, 18.972], [0.812, 3.538, 14.746], [6.583, 8.517, 18.978], [0.441, 1.591, 22.898], [7.132, 1.594, 24.429], [9.284, 5.62, 15.998], [8.131, 1.502, 20.387], [9.422, 10.399, 20.273], [4.008, 3.34, 20.329], [1.877, 8.593, 24.43], [0.177, 8.579, 20.744], [6.8, 6.845, 22.62], [1.554, 10.343, 22.613], [1.511, 5.094, 19.108], [8.113, 0.342, 18.064], [5.433, 5.09, 20.762], [9.57, 5.098, 24.375], [9.249, 3.342, 20.241], [9.571, 8.594, 24.37], [8.277, 6.843, 24.003], [4.271, 3.35, 22.424], [9.524, 6.846, 22.414], [7.129, 5.095, 24.432], [3.022, 3.341, 24.008], [8.277, 10.344, 24.0], [5.688, 1.594, 22.908], [9.527, 10.346, 22.414], [3.023, 10.341, 24.005], [2.697, 6.813, 18.809], [6.634, 5.04, 19.058], [2.988, 10.258, 18.52], [4.022, 6.843, 20.345], [3.023, 6.841, 24.008], [5.689, 8.596, 22.907], [4.112, 10.314, 20.337], [8.143, 5.173, 20.435], [0.151, 5.106, 20.727], [1.486, 8.514, 18.999], [8.041, 7.053, 16.433], [5.47, 6.857, 18.91], [9.196, 8.428, 15.914], [5.506, 5.765, 15.306], [5.607, 10.283, 18.91], [9.936, 0.646, 15.739], [0.336, 10.332, 18.84], [0.575, 5.18, 15.535], [2.424, 8.097, 15.319], [7.852, 3.362, 18.686], [7.203, 0.509, 15.183], [2.36, 0.596, 12.694], [5.633, 1.996, 14.879], [6.33, 5.437, 16.914], [3.694, 0.507, 16.825], [3.836, 9.372, 15.923], [3.92, 6.77, 15.287], [1.267, 1.441, 14.838], [1.515, 8.402, 16.838], [8.443, 10.245, 16.289], [6.938, 8.622, 16.949], [1.368, 6.587, 14.598], [5.465, 4.139, 14.468], [0.192, 6.87, 18.813], [1.743, 9.247, 13.947], [2.655, 3.37, 18.814]]}, "run_times": ["melt and quench of 2 cells with the learned potential PET-MAD, 64 runs (170 atoms): 2,291 to 6,774 s each on 4 vCPUs (AMD EPYC, Intel Xeon).", "r²SCAN relaxation, 128 runs (170 atoms): 118 to 1,296 s each on 16 vCPUs (AMD EPYC, Intel Xeon).", "HSE06 single point, 4 runs (170 atoms): 442 to 1,157 s each on 16 vCPUs (AMD EPYC)."]}